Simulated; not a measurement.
{"formula": "HfZrAs", "space_group": "Pnma", "property": "optical response and colour of a metal", "method": {"name": "r²SCAN", "program": "dft", "known_error": "In our tests on 21 metals, its reflectance near 633 nm missed the measured one by 4 percentage points in the median, but by 19 to 28 in copper, TiN and AuAl₂, and in an earlier test by 38 in VN."}, "notes": ["The spectrum is that of independent particles, without local fields or spin–orbit coupling. The free electrons' damping isn't calculated, but taken as 0.1 eV. The transitions between bands are smeared by 0.1 eV, and their lifetimes, which would smooth peaks and dips, are left out.", "A reflectance is a flat surface's at normal incidence, and the colour is that of its mirror reflection in daylight. They and ε are means over polarisations. The film is free-standing and has that mean ε, and the sunlight is AM1.5G. The sphere is far smaller than the wavelength, and a value for a range is a mean over photon energy.", "The lowest plasmon is taken as the first energy at which ε₁ rises through zero with an ε₂ under 2, or under 5 if that zero is sharp. The strongest peak of energy loss can lie far higher. Over 8 eV ε₁ often grazes zero, so the plasmon can be many eV wide, and another zero could have counted. Its energy hasn't been tested against measurement."], "caution": "The crystal's structure or ground state is in some doubt; see the notes after the results.", "values": {"unscreened_plasma_energy_of_free_electrons_eV": 2.99, "least_unscreened_plasma_energy_over_polarisations_eV": 2.32, "polarisation_of_plasmon_and_onset": "along b", "lowest_plasmon_eV": 18.77, "interband_onset_eV": null, "reflectance_percent": {"450 nm": 45, "550 nm": 48, "633 nm": 51, "650 nm": 52}, "permittivity_at_633_nm": {"ε1": 1.7, "ε2": 19}, "interband_ε2": {"0.5 eV": 45, "0.75 eV": 30, "1 eV": 27, "1.25 eV": 27, "1.5 eV": 25, "2 eV": 18, "3 eV": 14, "5 eV": 10}, "colour_CIELAB": {"L*": 75, "a*": 1, "b*": 3, "C*": 3}, "sunlight_absorbed_by_an_opaque_piece_percent": 47, "daylight_through_a_10_nm_film_percent": 26, "width_of_hyperbolic_range_eV": 0.0, "absorption_of_a_small_sphere_in_water_um2_per_um3": {"400 to 700 nm": 14, "700 to 1350 nm": 4.9}, "mean_interband_ε2_from_800_to_2500_nm": 29}, "structure": {"cell": {"a": 7.196, "b": 3.671, "c": 8.879}, "sites": [["Hf", "4c", 0.1427, 0.25, 0.063], ["Zr", "4c", 0.0302, 0.25, 0.6705], ["As", "4c", 0.2621, 0.25, 0.3557]], "relaxed_in": "r²SCAN", "starting_structure": "a calculated one from the Alexandria database"}, "ground_state": {"method": "r²SCAN", "program": "dft", "energy_above_hull_meV_per_atom": 16, "magnetic_order": "none"}, "notes_on_the_results": {"notes": ["The free electrons' plasma energy is 2.99 eV (2.3 along a, 3.6 along b and 2.9 along c). The plasmon is given for light polarised along b, where the crystal conducts best. That polarisation's ε₁ first rises through zero at 0.67 eV, but with an ε₂ of 33 that is too damped to count as a plasmon. The lowest zero that is sharp, or has little loss, is the plasmon at 18.77 eV.", "For light polarised along b, the ε₂ of the transitions between bands is already over 1 at 0.3 eV, the lowest energy that is looked at, so no onset is given. A clear window, in which it stays under 1 just above the plasmon, is looked for only where the plasmon lies under 5 eV.", "At 633 nm, depending on the polarisation, it reflects 53% along a, 50% along b and 50% along c, a contrast of 3 points.", "The absorption of a small sphere of it in water has no strong, clear peak between 0.5 and 5 eV, but rises to 44 μm² per μm³ by 5 eV. The sphere's plasmon needs ε₁ near −3.5 and a small ε₂.", "From 5.49 eV to 6.64 eV, ε₁ is negative for one polarisation and positive for another, and that is the widest of several such stretches. But to count as hyperbolic it has to be larger in size than ε₂ in both, and no such range is 0.05 eV wide. Within that stretch it comes nearest at 5.71 eV, where ε is −1.2 + 8.3i along a, 0.57 + 8.4i along b and 1.1 + 7.7i along c.", "The remaining notes are on the crystal's structure and ground state.", "Learned potentials relaxed some other structures of this formula and put them higher, and DFT didn't calculate them, so one may still be lower."]}, "run_times": {"this_property": ["r²SCAN single point with independent-particle optics (12 atoms, 270 k-points, 135-point k-mesh for the optics, 216 bands, k·p interpolation between the k-points): 3.0 min on 4 vCPUs (AMD EPYC)."]}}